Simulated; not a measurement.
{"formula": "MnIr4Al5", "space_group": "P4/mmm", "property": "magnetic ground state among collinear orders", "method": {"name": "r²SCAN", "program": "dft", "known_error": "On metals of V to Ni other than oxides and halides in our tests, it told rightly whether a magnet has a net moment or is an antiferromagnet in 82 of 96, made strong magnets' net moments 14% too large on average, and gave moments to 13 of 22 that have no magnetic order. Its competing phases and elements may have used any of our builds. Put on one zero, their energies agreed within 0.13 meV per atom in nine of ten, but about one magnetic run in fifty ended in another state."}, "notes": ["The moments are spins alone, and a site's is that within a sphere whose radius is about 0.4 of its atom's shortest bond.", "A label such as Ir1 counts that element's sites, in the structure's order.", "The values with spin–orbit coupling rest on a further run, with no atom moved and the spins started along c. All the others leave it out.", "Plain r²SCAN's moments in the antiferromagnetic metals that we tested were about right where the measured ones are large, but 1 to 2 μB too high where those are about 2 μB or less. Plain r²SCAN also gives moments, small or large, to many metals that have no magnetic order."], "caution": "Some of these results are doubtful; see the notes after them.", "structure": {"cell": {"a": 2.949, "c": 15.527}, "sites": [["Mn", "1a", 0, 0, 0], ["Ir", "2g", 0, 0, 0.2054], ["Ir", "2g", 0, 0, 0.4023], ["Al", "1d", 0.5, 0.5, 0.5], ["Al", "2h", 0.5, 0.5, 0.1047], ["Al", "2h", 0.5, 0.5, 0.3026]], "relaxed_in": "r²SCAN", "starting_structure": "a calculated one from the Alexandria database"}, "values": {"magnetic_order": "antiferromagnetic", "kind_of_order_is_decided_in_this_method": true, "net_moment_μB_per_formula_unit": 0.0, "site_moments_μB": {"Mn": [3.05, -3.05], "Ir1": [0.04, -0.04], "Al2": [0.06, -0.06]}, "with_spin_orbit": {"sizes_of_spin_moments_μB": {"Mn": 3.03}}, "without_it_on_the_same_k_points": {"sizes_of_spin_moments_μB": {"Mn": 3.03}}, "list_of_orders": [{"order": "parallel spins", "energy_meV_per_magnetic_atom": 0}, {"order": "the ground state's order (spins opposed in none of the Mn–Mn pairs at 2.95 Å and all at 15.51 Å)", "energy_meV_per_magnetic_atom": 2.1}, {"order": "spins opposed in 1/4 of the Mn–Mn pairs at 2.95 Å and all at 15.51 Å", "energy_meV_per_magnetic_atom": 53}, {"order": "spins opposed in 1/4 of the Mn–Mn pairs at 2.95 Å and none at 15.51 Å", "energy_meV_per_magnetic_atom": 58}, {"order": "spins opposed in all of the Mn–Mn pairs at 2.95 Å and all at 15.51 Å", "energy_meV_per_magnetic_atom": 258}]}, "ground_state": {"method": "r²SCAN", "program": "dft", "energy_above_hull_meV_per_atom": 35}, "notes_on_the_results": {"notes": ["By their coarse meshes of k-points, the list's energies can be several meV off.", "Spins are parallel out to 15.04 Å, and opposed in all of the Mn–Mn pairs at 15.53 Å and in all at 15.80 Å. The spins form alternating (001) layers, 15.5 Å apart.", "This is the lowest state found from nine collinear starts. The list's distances and energies, per Mn, are from rougher runs with fewer k-points, on the structure relaxed from parallel spins. With the two compared states relaxed and with the full k-points, this state lies 6.0 meV per Mn below parallel spins. The list leaves out further states, from +77 up."]}}